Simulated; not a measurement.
{"formula": "Re4Si7", "space_group": "Cm", "property": "Bader charges", "method": {"name": "r²SCAN, with Bader's analysis of the density", "program": "our DFT code", "known_error": "In our tests on over 100 crystals, our DFT code's and VASP's mean charges of an element differed by 0.01 e in the median, and by about 0.3 e at most, in perchlorates, where our DFT code's match a calculation with all the electrons."}, "notes": ["Sites are numbered by element in the order of the structure's list, and are given only where an element's atoms differ by 0.05 e or more.", "A Bader charge is not an oxidation state: in a salt it's usually smaller, and in an alloy it also counts how the atoms share the space.", "Our own script averages the atoms' charges, and gives any maximum of the density on a bond between two like atoms of a non-metal or metalloid to those atoms.", "The values leave out spin–orbit coupling.", "The remaining notes are on the crystal's structure and ground state.", "The ground state's two gaps alone don't show whether spin–orbit coupling has inverted the bands.", "In an intermetallic compound, boride, carbide or silicide of a transition metal, the gap in r²SCAN can be too wide as well as too narrow."], "caution": "The crystal's structure or ground state is in some doubt; see the notes after the results.", "values": {"mean_charges_e": {"Re": -0.73, "Si": 0.42}, "charges_of_unlike_sites_e": {"Re1": -0.84, "Re2": -0.79, "Re3": -0.72, "Re4": -0.74, "Re5": -0.72, "Re6": -0.67, "Re7": -0.79, "Re8": -0.6, "Si1": 0.54, "Si2": 0.5, "Si3": 0.39, "Si4": 0.3, "Si5": 0.64, "Si6": 0.39, "Si7": 0.35, "Si8": 0.38, "Si9": 0.41, "Si10": 0.41, "Si11": 0.56, "Si12": 0.24, "Si13": 0.4, "Si14": 0.39}, "mean_basin_volumes_Å3": {"Re": 17.6, "Si": 11.5}}, "structure": {"cell": {"a": 23.246, "b": 3.122, "c": 8.311, "beta": 92.63}, "sites": [["Re", "2a", 0, 0, 0], ["Re", "2a", 0.1178, 0, 0.8586], ["Re", "2a", 0.2455, 0, 0.7341], ["Re", "2a", 0.369, 0, 0.6117], ["Re", "2a", 0.4954, 0, 0.4799], ["Re", "2a", 0.6193, 0, 0.3753], ["Re", "2a", 0.7488, 0, 0.2482], ["Re", "2a", 0.8689, 0, 0.1177], ["Si", "2a", 0.0376, 0, 0.286], ["Si", "2a", 0.0771, 0, 0.5733], ["Si", "2a", 0.2002, 0, 0.4341], ["Si", "2a", 0.2813, 0, 0.0326], ["Si", "2a", 0.3298, 0, 0.3183], ["Si", "2a", 0.4506, 0, 0.185], ["Si", "2a", 0.5276, 0, 0.7794], ["Si", "2a", 0.5799, 0, 0.0792], ["Si", "2a", 0.6628, 0, 0.6644], ["Si", "2a", 0.6797, 0, 0.0223], ["Si", "2a", 0.7854, 0, 0.5359], ["Si", "2a", 0.8247, 0, 0.8312], ["Si", "2a", 0.9148, 0, 0.4157], ["Si", "2a", 0.9248, 0, 0.7935]], "relaxed_in": "r²SCAN", "starting_structure": "a calculated one from the Materials Project"}, "ground_state": {"method": "r²SCAN", "program": "our DFT code", "energy_above_hull_meV_per_atom": 71, "magnetic_order": "none"}, "notes_on_the_results": {"notes": ["The remaining notes are on the crystal's structure and ground state.", "The crystal lies 71 meV per atom above another structure of this formula, one from the Materials Project in space group Cm too but with its atoms arranged differently."]}, "run_times": {"this_property": ["Our DFT code, r²SCAN single point with Bader charges (22 atoms, 144 k-points): 48 s on 16 vCPUs (AMD EPYC)."]}}